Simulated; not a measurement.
{"step": "CCHCHCHCHC* → CHCHCHC* + CHC*", "face": "CsCl-type RuSi(110)", "about": "Part of a network of reactions for the thermal atomic layer deposition of RuSi on itself. The slab was cut from the crystal at rev-vdW-DF2's lattice (a = 2.931 Å), and is 6.3 Å thick, with its lowest 50% of atoms held and Ru and Si outermost. In rev-vdW-DF2 it had the lowest surface energy of 8 endings of 5 low-index faces that aren't polar, each in its smallest cell, at chemical potentials midway between those of the film's equilibria with its two neighbouring solids. In rev-vdW-DF2's tests of this slab with Cl, CO and an adatom, a finer k-mesh than the energies' moved an energy of adsorption by up to 0.03 eV (1.5%), a wider cell (where the site was the same) by 0.02 eV (1.1%), and more held layers by 0.04 eV (2.2%), where the percentages are of those energies' mean size. The film is taken to be this form of the crystal, though it may grow in another, or be amorphous.", "method": "Plane-wave PAW DFT in our DFT code. rev-vdW-DF2 made the structures and vibrations, from starts that learned potentials proposed, and r²SCAN+rVV10, optB88-vdW and RPBE are single points on those structures. optB88-vdW is close kin to rev-vdW-DF2, so their agreement shows little, and RPBE has no dispersion, so it binds large fragments too weakly. A star marks what is adsorbed. Each fragment is alone in its cell on a clean face, where a film that grows is crowded and rough. Energies are electronic, with no zero-point energy unless they say so. The slab is Ru32Si32, with its lowest 32 atoms held, in a cell of 0.97 nm² by 22.5 Å, with a dipole correction. Its k-mesh is 2×2 shifted for structures and 3×3 for energies, which are extrapolated from a Gaussian smearing of 0.2 eV. Each energy had a search for lower electronic states. rev-vdW-DF2's also tested for a magnet, and the other methods have spin only where it found one. Wavenumbers are with the slab held still, so by the reduced mass the stretch of a bond to one of its atoms is too low, by up to about half where that atom is much the lighter. Reactants and products are each at their lowest found, and apart, from runs that aren't among those timed here. Atoms count as bonded within 1.22 times the sum of their covalent radii plus 0.1 Å, and hollows of different stacking aren't told apart.", "search": "The learned potential PET-MAD began 18 scans and 40 guesses with the bonds half made, and refined the lowest, which it also tried at 24 other places. Another learned potential climbed from 32 copies of the lowest tops. DFT tried 3 of the lowest paths, and a lower one may exist. Moves between sites and conformers are taken to be faster than the step. One calculator jumped between all these structures, which is the likely cause of any warning on its trajectory's energy.", "known_errors": ["Against 15 barriers of small molecules on Ru, Rh, Ir and NiAl, derived from measurements (three are those of functionals that match molecular beams, one of them RPBE), the mean absolute error was 0.41 eV (46% of the mean size) in rev-vdW-DF2, 0.50 (55%) in r²SCAN+rVV10, 0.35 (39%) in optB88-vdW and 0.16 (18%) in RPBE. On average rev-vdW-DF2 put the 7 from the gas 0.56 eV (77%) too low, the 5 splittings on the surface 0.29 eV (31%) too low and the 3 recombinations 0.28 eV (22%) too high. In rev-vdW-DF2, 29 differences between them of over 0.2 eV (0.87 on average) were 58% off, and 86% had the right sign. So rev-vdW-DF2 missed our pass mark (0.2 eV and 25%, with differences under 50% off and 85% right in sign). RPBE met it. Trends between faces are barely tested. No measured case had a halogen, a precursor or a large ligand, or was on Mo or a silicide.", "A random 162 steps were searched again on PET-MAD alone, about three times as hard and from another seed. In rev-vdW-DF2 its top was over 0.1 eV lower (about 14% of a typical barrier) in 24, and that much higher in 11. Only 10 of the lower ones were converged saddles that lead to the products, and those were at most 0.5 eV lower.", "As a test of the program alone, VASP made r²SCAN+rVV10 single points on the same structures for 1099 steps of smaller fragments without spin. Its barriers differed from our DFT code's by a mean 0.004 eV (0.6% of their mean size), and by at most 0.03."], "outcome": "The top is a saddle that was converged on DFT's forces, with a negative curvature along its mode. DFT relaxations from its two sides gave the structures before and after it. Those could stop at 0.05 eV/Å, so either may be a shelf and no true minimum.", "top_above_the_reactants_eV": {"rev-vdW-DF2": 1.38, "r²SCAN+rVV10": 1.46, "optB88-vdW": 1.28, "RPBE": 1.4, "range": "0.18 eV, 13% of their mean size (0.18 eV without RPBE)"}, "reaction_energy_eV": {"rev-vdW-DF2": 0.8, "r²SCAN+rVV10": 0.71, "optB88-vdW": 0.87, "RPBE": 0.97, "range": "0.26 eV, 31% of their mean size (0.16 eV without RPBE)", "signs": "agree"}, "rates": {"about": "By transition-state theory, at kT/h over the highest in free energy of the top and the two sides, with no tunnelling, diffusion or count of equivalent paths. Where two fragments meet, a constant is per site, and is to be multiplied by both coverages. The adsorbate's atoms vibrate harmonically on a rigid slab, with imaginary modes and those under 50 cm⁻¹ raised to that, which understates the entropy of what is loosely bound.", "°C": [200, 300, 400], "forward": {"rev-vdW-DF2_zero_point_change_to_the_top_eV": -0.1, "rev-vdW-DF2_prefactor_over_the_top_at_300_°C_per_s": "8.0e+12", "log10_rate_constant_per_s": {"rev-vdW-DF2": [-0.8, 1.6, 3.4], "r²SCAN+rVV10": [-1.6, 1.0, 2.8], "optB88-vdW": [0.2, 2.5, 4.1], "RPBE": [-1.0, 1.5, 3.3], "range": [1.8, 1.5, 1.3], "range_without_RPBE": [1.8, 1.5, 1.3]}}, "backward": {"rev-vdW-DF2_zero_point_change_to_the_top_eV": -0.01, "rev-vdW-DF2_prefactor_over_the_top_at_300_°C_per_s": "4.5e+12", "log10_rate_constant_per_s": {"rev-vdW-DF2": [6.5, 7.6, 8.3], "r²SCAN+rVV10": [4.7, 6.1, 7.1], "optB88-vdW": [8.3, 9.0, 9.6], "RPBE": [8.1, 8.9, 9.5], "range": [3.6, 2.9, 2.5], "range_without_RPBE": [3.6, 2.9, 2.5]}}}, "in_rev-vdW-DF2": {"apart": {"CCHCHCHCHC*": "C to 2 Ru and 1 Si (×2); C to 1 Ru (×2)", "CHC*": "C to 2 Ru and 1 Si; C to 2 Ru", "CHCHCHC*": "C to 2 Ru and 1 Si; C to 1 Ru (×2); C to 1 Ru and 1 Si"}, "along_the_path": {"before": {"eV_against_the_top_on_the_structures_mesh": -1.08, "parting_C6–C8_Å": 1.53, "bonded": "C to 2 Ru and 1 Si (×2); C to 1 Ru (×3); C to 1 Si"}, "top": {"eV_against_the_top_on_the_structures_mesh": 0.0, "parting_C6–C8_Å": 2.25, "bonded": "C to 2 Ru and 1 Si (×2); C to 1 Ru (×2); C to 1 Si"}, "after": {"eV_against_the_top_on_the_structures_mesh": -0.45, "parting_C6–C8_Å": 3.93, "bonded": "C to 2 Ru and 1 Si (×2); C to 1 Ru; C to 1 Si; C to 2 Ru"}}, "at_the_top": {"bonds_to_the_slab_Å": {"C1–Si(s)": [1.84], "C1–Ru(s)": [2.06, 2.11], "C2–Ru(s)": [2.31], "C6–Si(s)": [1.89], "C8–Ru(s)": [2.17], "C10–Si(s)": [1.85], "C10–Ru(s)": [2.13, 2.23]}, "own_bonds_Å": {"C1–C2": 1.43, "C2–C4": 1.44, "C4–C6": 1.38, "C8–C10": 1.33}, "bader_charge_e": -2.7, "bader_charges_e": {"C1": -1.03, "C2": -0.09, "C4": -0.01, "C6": -0.67, "C8": -0.19, "C10": -0.92}, "work_function_eV": {"clean": 5.14, "with_it": 4.47}, "d_band_centre_of_the_bonded_atoms_when_clean_eV": -1.33, "largest_move_of_a_slab_atom_Å": 0.55, "wavenumbers_cm-1": "289i 171 221 270 309 364 375 399 455 480 491 507 595 693 747 801 835 893 925 965 1100 1196 1288 1354 1413 1469 2988 3006 3033 3153", "structure_Å": "C1 0.00 0.00 1.10; C2 0.91 0.50 2.08; H3 0.62 1.44 2.56; C4 1.86 -0.29 2.83; H5 1.99 0.01 3.88; C6 2.58 -1.37 2.35; H7 2.94 -2.11 3.08; C8 4.74 -0.93 1.95; H9 5.09 -1.34 2.89; C10 4.97 0.15 1.20; Si(s) -1.26 0.95 0.14; Ru(s) 1.56 0.73 -0.12; Ru(s) -0.04 -1.68 -0.10; Si(s) 2.46 -1.78 0.51; Ru(s) 4.99 -1.67 -0.09; Si(s) 3.89 0.99 -0.03; Ru(s) 6.56 0.70 -0.12"}}, "run_times": ["a search for a fragment's poses with the learned potential PET-MAD (74 atoms): 465 s on 16 vCPUs (AMD EPYC).", "a search for a step's saddles with the learned potential PET-MAD (74 atoms): 584 s on 16 vCPUs (AMD EPYC).", "rev-vdW-DF2 search for a saddle and its ends in our DFT code, with the learned potential PET-MAD choosing the steps, 2 runs (74 atoms): 198 to 308 s each on 16 vCPUs (AMD EPYC).", "rev-vdW-DF2 relaxation of a slab in our DFT code (64 atoms): 22 s on 16 vCPUs (AMD EPYC).", "rev-vdW-DF2 single point on a slab in our DFT code, with a search for lower electronic states, 3 runs (64 to 74 atoms): 13 to 164 s each on 16 vCPUs (AMD EPYC).", "r²SCAN+rVV10 single point on a slab in our DFT code, with a search for lower electronic states, 2 runs (64 to 74 atoms): 57 to 77 s each on 16 vCPUs (AMD EPYC).", "optB88-vdW single point on a slab in our DFT code, with a search for lower electronic states, 2 runs (64 to 74 atoms): 25 to 28 s each on 16 vCPUs (AMD EPYC).", "RPBE single point on a slab in our DFT code, with a search for lower electronic states, 2 runs (64 to 74 atoms): 15 to 28 s each on 16 vCPUs (AMD EPYC).", "searches for saddles and their ends with a learned potential, and not DFT (74 atoms): 11 s on one shared H100.", "rev-vdW-DF2 force constants of an adsorbate by finite differences in our DFT code, 2 runs (74 atoms): 400 to 413 s each on 16 vCPUs (AMD EPYC)."]}